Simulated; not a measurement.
{"formula": "FrCoAmS3", "space_group": "Cmcm", "property": "altermagnetism and spin splitting", "method": {"name": "r²SCAN+rVV10", "program": "dft", "known_error": "Its classing of a given order agreed with a second analysis for all 137 antiferromagnets in our tests, so it is as sure as the calculated order and structure."}, "notes": ["These values belong to the calculated collinear order, which may well not be the real one, and another order would have others.", "In the calculated order, spins are opposed in all of the Am–Co pairs at 3.36 Å and in none of the Am–Am pairs at 4.00 Å. The real crystal's pattern can be another.", "The values leave out spin–orbit coupling.", "The remaining notes are on the crystal's structure and ground state.", "Nearly all the compounds of Am and Fr from which the hull is built are copies of like elements' compounds, so a missing competing phase is likelier than usual.", "A partly filled 5f shell has several states in r²SCAN, and a calculation can end in one that is up to 0.1 eV per atom above the lowest, with another gap and another ranking of the magnetic orders. In our tests, r²SCAN's volumes for metals with moments on americium ran from 4 to 15% too large. In our tests against measurement, r²SCAN bound trivalent americium too weakly, by about 0.8 eV for each Am atom, and tetravalent by 0.4. So it can make americium divalent where it really isn't.", "The moments on americium are the spins alone, without the orbital moment. In trivalent americium, the usual kind, the orbital moment cancels the spin, so americium may really have no moment.", "DFT can miss strong correlation in the 5f bands of americium, so the real states at the Fermi level may be quite different.", "Without a U, r²SCAN+rVV10 can turn an insulating sulfide or selenide with moments into a metal, as r²SCAN did GaV₄S₈ in our tests, though most such metals had no gap in HSE06 either.", "r²SCAN+rVV10 can give a metal moments that are too large, or that the real one lacks, and can choose the wrong order."], "caution": "The crystal's structure or ground state is in some doubt; see the notes after the results.", "values": {"is_altermagnet": false, "largest_spin_moment_within_a_sphere_μB": 5.75, "best_other_order_less_best_altermagnet_meV_per_magnetic_atom": -54}, "structure": {"cell": {"a": 4.004, "b": 15.474, "c": 10.582}, "sites": [["Fr", "4c", 0, 0.2641, 0.25], ["Co", "4c", 0, 0.5363, 0.25], ["Am", "4a", 0, 0, 0], ["S", "4c", 0, 0.9528, 0.25], ["S", "8f", 0, 0.3877, 0.5666]], "relaxed_in": "r²SCAN+rVV10", "starting_structure": "a guess, made by putting other elements into another crystal's structure, with its cell estimated from like compounds, by learned potentials and a fit to DFT's volumes"}, "ground_state": {"method": "r²SCAN+rVV10", "program": "dft", "energy_above_hull_meV_per_atom": 0, "magnetic_order": "antiferromagnetic", "kind_of_order_is_decided_in_this_method": false}, "notes_on_the_results": {"notes": ["It isn't an altermagnet, since a translation takes one spin's atoms to the other's, which makes the two spins' bands the same at every k-point. Of the orders that were searched, the best altermagnet lies 54 meV per Co or Am atom higher. That compares the best order of each sort on the structure and k-points of the search's rougher runs, and so leaves out what each gains by relaxing.", "The remaining notes are on the crystal's structure and ground state.", "The magnetic order is undecided, since the lowest states are too close to rank with confidence.", "Spin–orbit coupling takes the ground state's density of states at the Fermi level from 0.40 to 0.49 per eV per atom."]}}